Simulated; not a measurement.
{"material": "amorphous SiO₂/largely crystalline HfO₂ with an oxide layer of 75% Sc and 25% Be", "family": "dipole layers between amorphous silica and largely crystalline hafnia", "design": {"dopant": "Be", "codopant": "Sc", "share": 75}, "added_cations_1e14_per_cm2": {"Be": 1.81, "Sc": 5.44}, "method": "Learned potentials made this structure. NEP89 quenched the two films, and PET-MAD relaxed them, and then, with every mass set to 25 u, melted the middle of the stack at 5000 K, held it at 3200 K for 4.5 ps, cooled it to 1400 K in 9 ps and then to 100 K, and relaxed it. r²SCAN at 500 eV (PAW, Γ point, dipole correction) then relaxed it for up to 12 steps, towards 0.12 eV/Å. Atoms tagged 0 stayed where the potentials put them, and those tagged 2 moved as one body. The undoped stacks' and crystalline oxides' values were calculated beforehand in the DFT code, with the same PAW files. A threshold shift is the vacuum step of a blank, which is the same stack with a layer of HfO₂, less this stack's.", "check_against_measurements": "This method missed its check: for six elements, differences between mean shifts were 0.32 V off, where 0.25 was allowed and predicting no change gives 0.44. That supports a large change's direction, and not its size. The other quantities are unchecked. No measured shift was compared for Be. Measured with Sc alone, in other stacks: −0.05 V for a whole film of its oxide, with fixed charge taken out (Adachi et al., ECS Transactions 11(4), 157, 2007).", "limits": "There is no silicon channel, gate metal or fixed charge, and the layer was put at the interface by hand. The potentials have no explicit long-range electrostatics. PET-MAD's energies favour large dipoles more than r²SCAN's do, so it probably exaggerates differences between layers. The slab's free faces can set its gap. The melt's height is fixed by an assumed volume for each oxide, which the added thickness mostly repeats.", "note": "This is one small glass. Its step scatters from glass to glass by 0.6 to 1.2 V, depending on the layer, so only the mean of many is a prediction. A state's shares are as the DFT code divides it among the atoms, and another division would give other shares.", "zero_of_the_shifts": "The blank only adds HfO₂ to HfO₂, which should shift nothing, yet its vacuum step lies 0.26 ± 0.05 V from that of the stack with no layer, for an unknown cause. So the zero of these shifts is unsure by about that much, and those from the blank were mostly more negative than the measured ones. This layer's mean shift is negative from the blank and positive from the stack with no layer, so the calculation doesn't show which way it moves a threshold.", "threshold_shift_of_all_cells_V": {"mean": -0.103, "standard_error": 0.061, "cells": 128, "mean_from_the_stack_with_no_layer": 0.162}, "r2SCAN": {"vacuum_step_hafnia_less_silica_eV": -0.886, "slab_gap_eV": 4.241, "highest_filled_state_shares": {"O": 0.92, "Si": 0.01, "Hf": 0.01, "Sc": 0.04, "Be": 0.03}, "lowest_empty_state_shares": {"O": 0.27, "Si": 0.01, "Hf": 0.17, "Sc": 0.54, "Be": 0.0}, "threshold_shift_V": -1.113, "largest_force_left_eV_per_angstrom": 0.671, "dopants": {"Be": {"effective_coordination_number": 3.31, "oxygen_bond_angstrom": 1.576, "share_of_its_oxygens_on_Si": 0.67, "share_of_its_oxygens_on_Hf": 0.33}, "Sc": {"effective_coordination_number": 4.62, "oxygen_bond_angstrom": 2.049, "share_of_its_oxygens_on_Si": 0.27, "share_of_its_oxygens_on_Hf": 0.68}}, "Si_O_Si_bridges": 43, "oxygens_on_one_Si": 10, "O_O_bonds": 0}, "HSE06_on_that_structure": {"vacuum_step_hafnia_less_silica_eV": -0.972, "slab_gap_eV": 5.47}, "structure_from_the_learned_potentials": {"cell_angstrom": [10.5, 10.5, 28.0], "elements": "O O O O Si O O Si O O O Si O O Si O O Si O O O O O O O O O O Si O Si O Si O O Si O Si O O O O Si O Si O O Si O O Si Si Si O O Si O O O O O Si Si O Si Si O Si Si Si O O O O O O O O O O O Hf Hf O Hf Hf O O O O O O O O O O O O O Hf O Hf O Hf O O O Hf O O O O Hf O O O O O Hf O Hf O Hf Hf Hf Hf Hf Hf Hf Hf O O O Hf Hf O O Hf O O O Hf O Hf Sc O Be O O Be Sc O O O Sc Sc O O O Sc O Sc O", "tags": "1011110101001111001100110100100110001000100101010101011100000001010010011121111122212121112221212222221212111222111122121121111121221222222211121111111111111111111", "positions_angstrom": [[1.224, 1.86, 9.737], [8.316, 8.392, 5.239], [5.208, 3.934, 11.319], [1.363, 0.28, 11.806], [4.516, 2.479, 11.271], [10.317, 6.108, 12.618], [6.318, 6.711, 5.061], [6.952, 0.899, 11.711], [1.421, 1.264, 5.314], [5.877, 8.325, 12.07], [6.534, 1.057, 5.739], [5.37, 5.598, 5.752], [4.582, 1.852, 9.754], [4.044, 5.232, 9.509], [6.928, 7.73, 10.918], [0.159, 2.711, 11.855], [9.181, 1.003, 5.381], [1.27, 0.757, 8.611], [1.48, 1.061, 14.329], [8.186, 1.813, 11.22], [0.269, 9.429, 5.515], [5.67, 9.144, 5.547], [0.031, 8.262, 11.513], [3.235, 7.598, 8.554], [2.613, 5.385, 7.355], [6.161, 6.395, 10.368], [7.86, 4.992, 7.917], [8.038, 2.604, 7.097], [4.897, 5.456, 10.873], [3.978, 0.631, 5.515], [2.709, 4.539, 5.971], [9.509, 6.198, 9.879], [2.829, 8.792, 9.548], [3.137, 3.019, 6.268], [5.168, 0.045, 7.813], [8.206, 8.943, 8.139], [1.503, 9.712, 9.184], [0.126, 0.5, 5.898], [1.202, 4.577, 5.379], [2.591, 0.856, 7.685], [2.931, 2.439, 11.712], [9.595, 8.329, 7.561], [6.825, 8.054, 5.822], [4.079, 9.752, 9.906], [2.78, 1.459, 6.184], [6.461, 0.17, 10.31], [8.992, 4.563, 5.577], [9.662, 6.916, 11.322], [10.44, 6.802, 5.587], [5.54, 1.59, 12.207], [10.389, 5.257, 6.06], [1.439, 1.846, 11.355], [3.793, 6.082, 8.196], [8.91, 0.735, 15.304], [9.314, 3.649, 9.726], [8.428, 10.082, 14.292], [3.939, 5.173, 5.084], [8.042, 10.459, 7.574], [7.034, 8.044, 7.451], [0.086, 0.824, 7.51], [4.993, 6.322, 7.153], [9.786, 8.22, 5.945], [7.77, 4.099, 6.567], [7.797, 8.552, 9.73], [9.235, 4.966, 8.786], [5.118, 0.36, 9.397], [6.305, 4.276, 5.909], [5.329, 0.082, 6.19], [9.154, 3.115, 11.273], [7.97, 1.132, 6.462], [10.423, 5.112, 7.694], [1.996, 8.98, 13.295], [1.812, 0.011, 19.19], [1.976, 8.738, 17.307], [5.743, 7.065, 22.885], [10.244, 7.09, 19.308], [4.587, 3.632, 19.144], [4.413, 1.721, 17.336], [6.981, 10.38, 18.5], [1.84, 6.046, 17.501], [8.506, 1.814, 21.123], [1.786, 8.81, 22.512], [4.372, 0.062, 21.412], [4.521, 7.698, 14.64], [9.62, 3.564, 21.412], [5.739, 5.317, 18.652], [5.784, 5.308, 20.929], [8.45, 4.167, 12.24], [7.048, 7.414, 18.103], [9.746, 5.296, 17.351], [8.185, 7.06, 22.938], [2.934, 0.061, 22.936], [3.257, 5.312, 21.124], [4.379, 5.492, 17.093], [0.493, 7.063, 22.884], [7.239, 5.115, 17.191], [5.743, 3.561, 22.887], [0.536, 8.81, 20.927], [2.934, 3.561, 22.939], [1.785, 5.311, 22.512], [8.185, 0.061, 22.936], [7.038, 8.81, 22.513], [9.939, 3.939, 14.979], [1.786, 1.809, 22.512], [2.002, 3.74, 15.845], [0.534, 5.312, 20.925], [9.777, 0.124, 19.123], [0.439, 8.889, 18.668], [4.71, 7.018, 19.336], [3.257, 1.813, 21.123], [8.508, 8.811, 21.123], [8.505, 5.312, 21.122], [8.358, 6.829, 16.653], [7.444, 9.097, 15.191], [9.828, 3.576, 19.315], [1.985, 6.806, 14.919], [8.184, 3.563, 22.939], [5.784, 1.803, 20.93], [3.345, 7.198, 16.443], [0.533, 1.802, 20.928], [0.75, 1.795, 18.82], [9.853, 1.984, 17.321], [7.036, 1.81, 22.514], [5.758, 8.747, 18.788], [3.181, 10.486, 17.723], [0.626, 5.255, 18.868], [8.584, 0.265, 17.3], [8.421, 3.581, 17.765], [4.371, 3.562, 21.416], [5.877, 1.817, 18.722], [2.934, 7.061, 22.937], [5.785, 8.809, 20.929], [4.55, 0.049, 19.294], [9.622, 0.062, 21.41], [7.037, 5.311, 22.514], [3.257, 8.811, 21.122], [0.494, 3.563, 22.881], [4.372, 7.063, 21.413], [5.744, 0.062, 22.885], [0.493, 0.062, 22.884], [9.414, 8.812, 17.267], [0.456, 7.724, 13.787], [7.297, 1.974, 17.229], [9.622, 7.062, 21.41], [8.879, 5.132, 13.857], [7.548, 0.019, 12.955], [1.332, 9.139, 11.578], [2.51, 8.23, 11.02], [1.863, 1.435, 17.126], [1.611, 0.009, 13.352], [0.626, 2.222, 15.497], [7.413, 6.292, 14.87], [1.828, 3.55, 18.805], [9.874, 6.732, 15.178], [3.268, 3.491, 17.367], [0.821, 5.317, 15.798], [9.737, 9.244, 13.878], [4.094, 6.146, 12.066], [4.482, 8.847, 17.211], [3.784, 7.919, 12.687], [7.053, 3.566, 19.179], [6.416, 7.797, 14.103], [8.141, 7.222, 11.909]]}, "structure_after_r2SCAN": {"cell_angstrom": [10.5, 10.5, 28.0], "elements": "O O O O Si O O Si O O O Si O O Si O O Si O O O O O O O O O O Si O Si O Si O O Si O Si O O O O Si O Si O O Si O O Si Si Si O O Si O O O O O Si Si O Si Si O Si Si Si O O O O O O O O O O O Hf Hf O Hf Hf O O O O O O O O O O O O O Hf O Hf O Hf O O O Hf O O O O Hf O O O O O Hf O Hf O Hf Hf Hf Hf Hf Hf Hf Hf O O O Hf Hf O O Hf O O O Hf O Hf Sc O Be O O Be Sc O O O Sc Sc O O O Sc O Sc O", "tags": "1011110101001111001100110100100110001000100101010101011100000001010010011121111122212121112221212222221212111222111122121121111121221222222211121111111111111111111", "positions_angstrom": [[1.243, 1.926, 9.659], [8.316, 8.392, 5.239], [5.228, 3.965, 11.287], [1.255, 0.391, 11.654], [4.502, 2.533, 11.23], [10.467, 6.346, 12.412], [6.318, 6.711, 5.061], [6.916, 0.925, 11.675], [1.421, 1.264, 5.314], [5.919, 8.426, 11.81], [6.534, 1.057, 5.739], [5.37, 5.598, 5.752], [4.56, 1.886, 9.721], [4.05, 5.26, 9.515], [6.95, 7.723, 10.804], [0.138, 2.832, 11.773], [9.181, 1.003, 5.381], [1.27, 0.757, 8.611], [1.43, 1.496, 13.978], [8.159, 1.867, 11.297], [0.269, 9.429, 5.515], [5.67, 9.144, 5.547], [-0.121, 8.524, 11.262], [3.251, 7.609, 8.572], [2.613, 5.385, 7.355], [6.248, 6.351, 10.277], [7.86, 4.992, 7.917], [8.038, 2.604, 7.097], [4.951, 5.497, 10.852], [3.978, 0.631, 5.515], [2.709, 4.539, 5.971], [9.507, 6.243, 9.794], [2.888, 8.763, 9.61], [3.137, 3.019, 6.268], [5.168, 0.045, 7.813], [8.206, 8.943, 8.139], [1.5, 9.736, 9.292], [0.126, 0.5, 5.898], [1.202, 4.577, 5.379], [2.591, 0.856, 7.685], [2.916, 2.534, 11.634], [9.595, 8.329, 7.561], [6.825, 8.054, 5.822], [4.08, 9.784, 9.902], [2.78, 1.459, 6.184], [6.484, 0.245, 10.24], [8.992, 4.563, 5.577], [9.682, 7.059, 11.165], [10.44, 6.802, 5.587], [5.503, 1.615, 12.156], [10.389, 5.257, 6.06], [1.415, 1.973, 11.291], [3.793, 6.082, 8.196], [8.613, 1.024, 15.076], [9.292, 3.632, 9.679], [8.45, 10.252, 14.156], [3.939, 5.173, 5.084], [8.042, 10.459, 7.574], [7.034, 8.044, 7.451], [0.086, 0.824, 7.51], [4.993, 6.322, 7.153], [9.786, 8.22, 5.945], [7.77, 4.099, 6.567], [7.862, 8.581, 9.701], [9.235, 4.966, 8.786], [5.116, 0.401, 9.381], [6.305, 4.276, 5.909], [5.329, 0.082, 6.19], [9.119, 3.171, 11.238], [7.97, 1.132, 6.462], [10.423, 5.112, 7.694], [2.083, 9.331, 13.382], [1.92, 0.58, 18.856], [2.096, 9.259, 17.022], [5.838, 7.625, 22.57], [10.36, 7.644, 18.996], [4.676, 4.153, 18.833], [4.556, 2.238, 17.009], [7.077, 10.913, 18.242], [1.914, 6.571, 17.169], [8.6, 2.373, 20.808], [1.88, 9.37, 22.197], [4.467, 0.622, 21.097], [4.642, 8.008, 14.503], [9.714, 4.123, 21.097], [5.849, 5.859, 18.371], [5.879, 5.868, 20.614], [8.47, 4.3, 12.129], [7.145, 7.945, 17.84], [9.815, 5.849, 17.047], [8.28, 7.619, 22.623], [3.028, 0.621, 22.621], [3.351, 5.872, 20.809], [4.49, 6.002, 16.832], [0.587, 7.623, 22.569], [7.319, 5.659, 16.925], [5.838, 4.121, 22.572], [0.63, 9.369, 20.612], [3.028, 4.121, 22.625], [1.88, 5.871, 22.197], [8.279, 0.62, 22.621], [7.132, 9.37, 22.198], [10.037, 4.365, 14.776], [1.88, 2.369, 22.197], [2.163, 4.265, 15.484], [0.628, 5.872, 20.61], [9.888, 0.687, 18.864], [0.549, 9.44, 18.37], [4.761, 7.569, 19.01], [3.351, 2.372, 20.808], [8.602, 9.37, 20.808], [8.6, 5.872, 20.807], [8.385, 7.371, 16.289], [7.694, 9.076, 15.027], [9.924, 4.104, 18.998], [2.127, 7.116, 14.509], [8.279, 4.122, 22.624], [5.878, 2.363, 20.615], [3.474, 7.69, 16.253], [0.628, 2.362, 20.613], [0.856, 2.348, 18.505], [9.978, 2.489, 16.968], [7.131, 2.369, 22.199], [5.85, 9.277, 18.494], [3.298, 11.016, 17.405], [0.685, 5.811, 18.548], [8.677, 0.805, 17.08], [8.522, 4.13, 17.464], [4.465, 4.122, 21.101], [5.984, 2.364, 18.422], [3.028, 7.621, 22.622], [5.879, 9.369, 20.614], [4.637, 0.593, 18.98], [9.717, 0.622, 21.096], [7.131, 5.871, 22.199], [3.351, 9.371, 20.807], [0.588, 4.123, 22.566], [4.466, 7.623, 21.098], [5.838, 0.622, 22.57], [0.587, 0.621, 22.569], [9.562, 9.405, 16.997], [0.481, 8.137, 13.471], [7.413, 2.514, 16.967], [9.717, 7.622, 21.095], [8.926, 5.449, 13.615], [7.43, -0.044, 12.88], [1.11, 9.44, 10.972], [2.38, 8.316, 11.059], [2.027, 2.018, 16.818], [1.538, 0.242, 13.221], [0.828, 2.734, 15.202], [7.465, 6.544, 14.575], [1.907, 4.109, 18.456], [9.963, 7.217, 14.887], [3.379, 3.966, 17.05], [0.921, 5.78, 15.495], [9.874, 9.733, 13.636], [4.208, 6.269, 12.016], [4.608, 9.382, 16.899], [3.498, 7.88, 12.861], [7.157, 4.11, 18.884], [6.468, 8.014, 13.755], [8.169, 7.241, 11.829]]}, "run_times": ["melt and quench of 2 cells with the learned potential PET-MAD, 64 runs (163 atoms): 2,626 to 5,977 s each on 4 vCPUs (AMD EPYC, Intel Xeon).", "r²SCAN relaxation, 128 runs (163 atoms): 97 to 1,027 s each on 16 vCPUs (AMD EPYC, Intel Xeon).", "HSE06 single point, 4 runs (163 atoms): 608 to 987 s each on 16 vCPUs (AMD EPYC, Intel Xeon)."]}